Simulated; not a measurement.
{"formula": "CuSbTe2", "space_group": "R-3m", "property": "relaxed structure and formation energy", "method": {"name": "r²SCAN+rVV10", "program": "dft"}, "notes": ["A learned potential took the relaxation's first steps, and DFT finished it. No distortion of lower symmetry was looked for, except any that an order of spins or orbitals brings, so the crystal may be unstable against one.", "The values with spin–orbit coupling rest on a further run, with no atom moved. All the others leave it out.", "The hull is built from a list of measured and predicted phases of these elements, in the same method. Most of those were relaxed by a learned potential and then loosely by DFT, which in a few left the potential's cell as it was.", "In our tests the cohesive energies of 22 transition metals missed by 0.4 eV per atom on average, and a compound carries its elements' errors in proportion.", "The states at the Fermi level are averaged over about 0.1 eV.", "The formation energy is relative to fcc Cu, rhombohedral Sb and trigonal Te."], "structure": {"cell": {"a": 4.143, "c": 20.322}, "sites": [["Cu", "3a", 0, 0, 0], ["Sb", "3b", 0, 0, 0.5], ["Te", "6c", 0, 0, 0.2615]], "relaxed_in": "r²SCAN+rVV10", "before_relaxation": {"source": "a calculated one from the Alexandria database", "space_group": "R-3m", "cell": {"a": 4.202, "c": 20.341}, "sites": [["Cu", "3a", 0, 0, 0], ["Sb", "3b", 0, 0, 0.5], ["Te", "6c", 0, 0, 0.2617]]}}, "values": {"formation_energy_eV_per_atom": -0.013, "energy_above_hull_meV_per_atom": 92, "cohesive_energy_eV_per_atom": 3.0, "band_gap_eV": 0.0, "states_at_fermi_level_per_eV_per_atom": 0.33, "unenhanced_sommerfeld_coefficient_mJ_per_K2_per_mol_of_atoms": 0.77, "density_g_per_cm3": 7.27, "volume_Å3_per_atom": 25.17, "magnetic_order": "none", "formation_energy_with_spin_orbit_eV_per_atom": -0.005, "band_gap_with_spin_orbit_eV": 0.0, "states_at_fermi_level_with_spin_orbit_per_eV_per_atom": 0.34, "dimensions_of_bonding": 3, "is_polar": false, "nearest_neighbours_Å": {"Cu–Te": 2.8, "Sb–Te": 3.07}, "neighbours": {"Cu": "6 Te at 2.80 Å [CuTe₆ octahedron, angles 85 to 95°]", "Sb": "6 Te at 3.07 Å [SbTe₆ octahedron, angles 85 to 95°]", "Te": "3 Cu at 2.80 Å and 3 Sb at 3.07 Å"}, "lowest_mixture_of_other_formulas": [{"formula": "Sb2Te3", "space_group": "R-3m", "share_of_atoms": 0.625, "formation_energy_eV_per_atom": -0.128, "structure_is_from": "the Materials Project"}, {"formula": "Cu7Te4", "space_group": "P-3m1", "share_of_atoms": 0.344, "formation_energy_eV_per_atom": -0.071, "structure_is_from": "OQMD"}, {"formula": "Cu", "share_of_atoms": 0.031}], "energy_above_that_mixture_meV_per_atom": 92}, "notes_on_the_results": {"notes": ["Through its 6 Te, Cu shares edges with 6 Cu and 6 Sb, and corners with 6 Sb. Through its 6 Te, Sb shares edges with 6 Cu and 6 Sb, and corners with 6 Cu.", "Another structure of this formula, one built by analogy with a form of CuSbSe₂, in space group Pnma, lies 70 meV per atom below the crystal. That structure has a formation energy of −0.082 eV per atom and 28.6 Å³ per atom, and is listed with 16 atoms in its primitive cell. On its own mesh of k-points, that structure's gap is 0.6 eV in r²SCAN+rVV10 (a full calculation, which looks between those k-points, may find it up to 1 eV narrower, or closed).", "The relaxed crystal is itself among the listed phases, one built by analogy.", "No lower state came from starting with parallel spins."], "on_the_method": {"known_error": "On compounds with a large volume per atom in our tests, it missed measured formation enthalpies by 0.06 eV per atom and volumes by 1.7% on average. Its competing phases and elements may have used any of our builds. Put on one zero, their energies agreed within 0.13 meV per atom in nine of ten, but about one magnetic run in fifty ended in another state."}}, "run_times": {"relaxation_and_ground_state": ["The learned potential PET-MAD, first guess at the structure, which DFT may not use (4 atoms): 16 s on 4 vCPUs (AMD EPYC).", "r²SCAN+rVV10 single point, 4 runs (4 atoms): from 8 s (392 k-points, light settings) to 12 s (392 k-points, spin-polarised, light settings) on 4 vCPUs (Intel Xeon), summing to 42 s.", "r²SCAN+rVV10 relaxation (4 atoms, 392 k-points, 5 steps): 17 s on 4 vCPUs (Intel Xeon).", "r²SCAN+rVV10 relaxation (4 atoms, 2,048 k-points, 5 steps): 7 s on 16 vCPUs (AMD EPYC).", "r²SCAN+rVV10 single point with band energies (4 atoms, 500 k-points, bands at 213 k-points): 13 s on 4 vCPUs (Intel Xeon).", "r²SCAN+rVV10 single point with density of states (4 atoms, 1,372 k-points): 22 s on 4 vCPUs (Intel Xeon).", "r²SCAN+rVV10+SOC single point with density of states (4 atoms, 1,372 k-points): 27 s on 16 vCPUs (Intel Xeon).", "Together these used 16 vCPU-minutes."]}}